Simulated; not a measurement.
{"material": "amorphous SiO₂/largely crystalline HfO₂ with an oxide layer of 50% Sc and 50% Ta, at 10.9×10¹⁴ cations/cm²", "family": "thinner and thicker dipole layers between amorphous silica and largely crystalline hafnia", "design": {"dopant": "Ta", "codopant": "Sc", "share": 50, "cations": 12}, "added_cations_1e14_per_cm2": {"Sc": 5.44, "Ta": 5.44}, "method": "Learned potentials made this structure. NEP89 quenched the two films, and PET-MAD relaxed them, and then, with every mass set to 25 u, melted the middle of the stack at 5000 K, held it at 3200 K for 4.5 ps, cooled it to 1400 K in 9 ps and then to 100 K, and relaxed it. r²SCAN at 500 eV (PAW, Γ point, dipole correction) then relaxed it for up to 12 steps, towards 0.12 eV/Å. Atoms tagged 0 stayed where the potentials put them, and those tagged 2 moved as one body. The undoped stacks' and crystalline oxides' values were calculated beforehand in the DFT code, with the same PAW files. A threshold shift is the vacuum step of a blank, which is the same stack with a layer of HfO₂, less this stack's. The blank's layer has as many cations as this one. What HSE06 adds to the blank is taken from a blank with eight. No cell was tested for whether bonds still join the silica to the hafnia.", "check_against_measurements": "At this dose the method failed its check. With La, Al and Y, mean shifts from the blank were 0.37 V off, where predicting no shift gives 0.29, though the three came out in the measured order. From the stack with no layer, which wasn't the check's zero, they were 0.20 V off. The measured values were interpolated or scaled from other doses, and the other elements and quantities are unchecked at this one. Measured with Sc alone, in other stacks: −0.05 V for a whole film of its oxide, with fixed charge taken out (Adachi et al., ECS Transactions 11(4), 157, 2007). Measured with Ta alone, in other stacks: about +0.1 V from a cap of unknown dose (Sato et al., VLSI Symposium 2008).", "limits": "There is no silicon channel, gate metal or fixed charge, and the layer was put at the interface by hand. The potentials have no explicit long-range electrostatics. PET-MAD's energies favour large dipoles more than r²SCAN's do, so it probably exaggerates differences between layers. The slab's free faces can set its gap. The melt's height is fixed by an assumed volume for each oxide, which the added thickness mostly repeats.", "note": "This is one small glass. Its step scatters from glass to glass by 0.6 to 1.2 V, depending on the layer, so only the mean of many is a prediction. A state's shares are as the DFT code divides it among the atoms, and another division would give other shares.", "zero_of_the_shifts": "The blank only adds HfO₂ to HfO₂, which should shift nothing, yet its vacuum step lies 0.41 ± 0.05 V from that of the stack with no layer, for an unknown cause. So the zero of these shifts is unsure by about that much, and those from the blank were mostly more negative than the measured ones. This layer's mean shift is negative from the blank and positive from the stack with no layer, so the calculation doesn't show which way it moves a threshold.", "threshold_shift_of_all_cells_V": {"mean": -0.111, "standard_error": 0.075, "cells": 128, "mean_from_the_stack_with_no_layer": 0.299}, "r2SCAN": {"vacuum_step_hafnia_less_silica_eV": -1.792, "slab_gap_eV": 3.797, "highest_filled_state_shares": {"Si": 0.0, "O": 0.93, "Hf": 0.05, "Sc": 0.01, "Ta": 0.01}, "lowest_empty_state_shares": {"Si": 0.01, "O": 0.35, "Hf": 0.05, "Sc": 0.03, "Ta": 0.56}, "threshold_shift_V": -0.323, "largest_force_left_eV_per_angstrom": 0.06, "dopants": {"Sc": {"effective_coordination_number": 4.76, "oxygen_bond_angstrom": 2.06, "share_of_its_oxygens_on_Si": 0.23, "share_of_its_oxygens_on_Hf": 0.62}, "Ta": {"effective_coordination_number": 5.2, "oxygen_bond_angstrom": 1.956, "share_of_its_oxygens_on_Si": 0.15, "share_of_its_oxygens_on_Hf": 0.56}}, "Si_O_Si_bridges": 42, "oxygens_on_one_Si": 12, "O_O_bonds": 0}, "structure_from_the_learned_potentials": {"cell_angstrom": [10.5, 10.5, 31.0], "elements": "Si O Si O Si O Si Si O O O Si O Si O O O Si O O O O Si O Si O O O O Si O O O O O O Si Si Si Si Si O O O O O Si O O O O O O O O O Si O O O Si Si O O O Si O Si O O Si Si O O Hf Hf O O Hf O Hf O O O O Hf Hf O Hf O Hf O O Hf O O O O O Hf O Hf O O O O Hf O O O O Hf O O Hf O O Hf Hf O O Hf O Hf Hf O Hf O O O Hf O O O Hf O O O O O O Hf Hf O O Sc O O O O Ta O O O O O O Ta O O Sc O Ta O O Ta O O Ta Sc O Ta O Sc O Sc O O O Sc", "tags": "010100001111110111111101100110010010111010000111100000100001010011010010121221122121122112221112211121211111221211112211122212121221221222121222111111111111111111111111111111111111", "positions_angstrom": [[3.743, 9.258, 7.358], [5.208, 5.651, 12.501], [0.996, 9.025, 6.517], [7.939, 10.242, 13.056], [5.669, 6.847, 7.525], [3.729, 0.395, 7.572], [1.188, 6.043, 6.198], [9.689, 3.949, 5.966], [8.033, 7.155, 13.577], [1.786, 8.23, 12.492], [3.473, 5.965, 16.946], [8.601, 0.283, 9.004], [1.187, 7.39, 10.129], [1.712, 4.267, 10.792], [6.398, 7.084, 8.95], [6.484, 1.384, 14.89], [7.809, 5.232, 11.768], [2.313, 5.423, 15.937], [0.355, 4.495, 9.931], [8.826, 0.391, 10.581], [2.786, 5.521, 14.425], [1.601, 2.858, 11.608], [3.985, 4.706, 6.319], [0.809, 2.562, 14.4], [2.826, 1.983, 12.239], [5.349, 4.508, 5.393], [6.988, 3.467, 7.227], [5.771, 3.954, 10.554], [2.418, 0.459, 12.665], [10.188, 5.199, 8.632], [9.614, 4.097, 7.594], [10.448, 10.025, 12.464], [8.946, 6.193, 8.916], [3.477, 3.138, 6.557], [1.91, 5.535, 11.796], [4.702, 2.614, 8.639], [6.312, 4.632, 11.923], [8.496, 6.686, 12.124], [4.414, 3.21, 10.082], [4.295, 1.884, 7.255], [9.787, 2.282, 14.133], [2.595, 9.152, 6.209], [4.532, 5.652, 7.569], [8.241, 4.316, 5.261], [0.747, 9.041, 8.128], [3.097, 4.168, 9.945], [1.128, 6.945, 11.705], [8.348, 9.108, 8.724], [10.114, 6.627, 12.136], [8.18, 1.117, 6.223], [0.695, 7.567, 5.85], [9.844, 1.242, 8.232], [0.072, 10.287, 6.029], [0.232, 5.026, 5.38], [1.664, 9.916, 10.443], [2.716, 5.594, 5.794], [6.854, 4.629, 6.075], [5.634, 1.477, 6.442], [7.288, 1.22, 8.633], [9.363, 1.934, 12.606], [9.772, 1.103, 6.581], [9.125, 0.392, 12.144], [5.046, 8.304, 7.022], [3.22, 8.6, 8.752], [8.073, 7.7, 10.913], [7.978, 7.539, 9.303], [6.85, 6.189, 6.585], [1.72, 8.71, 9.366], [0.929, 5.877, 7.809], [10.278, 2.436, 5.782], [1.48, 9.78, 12.05], [7.044, 1.832, 7.137], [6.289, 3.449, 13.116], [2.945, 3.075, 23.726], [5.018, 2.963, 17.75], [1.696, 6.566, 25.313], [5.799, 4.821, 25.737], [9.207, 8.24, 22.13], [2.773, 10.266, 21.58], [0.55, 4.817, 25.739], [1.697, 3.069, 25.313], [3.987, 1.303, 22.129], [8.194, 3.068, 23.727], [6.641, 8.349, 21.83], [9.415, 1.264, 21.989], [9.608, 8.317, 24.209], [6.946, 3.069, 25.313], [6.306, 8.678, 18.448], [3.097, 2.988, 21.423], [0.552, 8.317, 25.733], [4.359, 8.321, 24.208], [5.473, 10.07, 23.923], [0.977, 6.898, 21.137], [2.524, 2.316, 15.482], [9.969, 3.255, 19.982], [0.551, 1.319, 25.736], [8.193, 6.572, 23.726], [3.806, 8.343, 21.992], [4.249, 3.174, 19.787], [5.301, 8.404, 20.236], [2.992, 4.822, 25.685], [7.796, 6.565, 21.704], [0.222, 6.565, 23.923], [6.897, 1.588, 21.91], [5.604, 4.861, 18.244], [0.59, 0.15, 18.441], [7.668, 10.249, 21.726], [9.083, 6.464, 20.058], [0.224, 3.069, 23.922], [2.943, 10.068, 23.725], [4.71, 3.198, 15.715], [9.609, 4.817, 24.21], [9.427, 4.863, 22.066], [8.702, 9.68, 19.951], [2.616, 0.055, 18.156], [9.879, 2.14, 17.168], [8.243, 1.322, 25.684], [1.695, 10.067, 25.31], [10.206, 8.336, 20.345], [1.864, 1.575, 20.668], [4.134, 4.862, 21.964], [9.609, 1.32, 24.209], [5.801, 1.319, 25.738], [6.945, 6.57, 25.312], [8.085, 3.084, 21.557], [2.993, 8.319, 25.683], [2.833, 6.446, 21.623], [2.993, 1.321, 25.678], [6.369, 6.576, 20.12], [8.24, 4.82, 25.681], [4.359, 4.82, 24.209], [3.65, 6.931, 19.815], [8.244, 8.32, 25.685], [8.193, 10.071, 23.727], [2.372, 7.04, 18.157], [5.472, 3.07, 23.924], [2.944, 6.57, 23.726], [5.802, 8.322, 25.736], [6.86, 4.741, 21.947], [0.22, 10.068, 23.923], [0.904, 9.77, 21.044], [4.361, 1.319, 24.207], [6.947, 10.07, 25.314], [5.472, 6.571, 23.922], [9.126, 4.959, 17.89], [7.28, 5.929, 18.346], [3.372, 2.69, 13.603], [1.102, 6.423, 16.336], [0.418, 7.838, 18.523], [1.968, 3.909, 16.384], [10.317, 0.192, 16.608], [3.337, 1.754, 17.392], [1.583, 0.515, 16.038], [1.287, 5.372, 18.959], [5.823, 1.126, 18.038], [3.604, 9.868, 19.81], [6.154, 10.286, 20.342], [7.498, 10.378, 14.917], [1.655, 4.506, 21.462], [8.109, 10.407, 16.868], [9.896, 7.094, 16.963], [7.145, 3.117, 16.979], [8.697, 3.138, 18.191], [8.669, 3.361, 14.67], [7.876, 6.95, 16.728], [7.096, 10.423, 18.598], [6.337, 8.994, 15.096], [6.191, 5.142, 15.09], [6.799, 3.348, 15.0], [6.843, 7.053, 15.058], [9.424, 0.847, 14.92], [0.155, 5.063, 20.362], [4.032, 2.031, 11.153], [10.386, 1.07, 20.24], [2.906, 8.82, 17.427], [5.563, 4.68, 20.339], [7.397, 3.82, 19.682], [8.356, 1.448, 19.255], [10.087, 8.93, 16.148], [4.364, 4.596, 13.923]]}, "structure_after_r2SCAN": {"cell_angstrom": [10.5, 10.5, 31.0], "elements": "Si O Si O Si O Si Si O O O Si O Si O O O Si O O O O Si O Si O O O O Si O O O O O O Si Si Si Si Si O O O O O Si O O O O O O O O O Si O O O Si Si O O O Si O Si O O Si Si O O Hf Hf O O Hf O Hf O O O O Hf Hf O Hf O Hf O O Hf O O O O O Hf O Hf O O O O Hf O O O O Hf O O Hf O O Hf Hf O O Hf O Hf Hf O Hf O O O Hf O O O Hf O O O O O O Hf Hf O O Sc O O O O Ta O O O O O O Ta O O Sc O Ta O O Ta O O Ta Sc O Ta O Sc O Sc O O O Sc", "tags": "010100001111110111111101100110010010111010000111100000100001010011010010121221122121122112221112211121211111221211112211122212121221221222121222111111111111111111111111111111111111", "positions_angstrom": [[3.743, 9.258, 7.358], [5.075, 5.767, 12.345], [0.996, 9.025, 6.517], [7.916, 10.487, 13.149], [5.669, 6.847, 7.525], [3.729, 0.395, 7.572], [1.188, 6.043, 6.198], [9.689, 3.949, 5.966], [8.01, 7.294, 13.587], [1.699, 8.317, 12.519], [3.314, 6.385, 17.083], [8.604, 0.307, 9.036], [1.188, 7.421, 10.154], [1.715, 4.322, 10.802], [6.398, 7.084, 8.95], [6.341, 1.647, 14.964], [7.735, 5.318, 11.832], [2.228, 5.842, 16.002], [0.358, 4.533, 9.944], [8.798, 0.482, 10.618], [2.773, 5.948, 14.511], [1.583, 2.915, 11.609], [3.985, 4.706, 6.319], [0.652, 2.929, 14.457], [2.81, 2.077, 12.282], [5.349, 4.508, 5.393], [6.988, 3.467, 7.227], [5.778, 3.99, 10.53], [2.408, 0.544, 12.678], [10.188, 5.199, 8.632], [9.614, 4.097, 7.594], [10.431, 10.218, 12.494], [8.946, 6.193, 8.916], [3.477, 3.138, 6.557], [1.904, 5.586, 11.83], [4.702, 2.614, 8.639], [6.226, 4.733, 11.9], [8.468, 6.755, 12.152], [4.413, 3.243, 10.078], [4.295, 1.884, 7.255], [9.642, 2.588, 14.157], [2.595, 9.152, 6.209], [4.532, 5.652, 7.569], [8.241, 4.316, 5.261], [0.747, 9.041, 8.128], [3.101, 4.215, 9.954], [1.1, 7.0, 11.734], [8.36, 9.132, 8.755], [10.088, 6.647, 12.159], [8.18, 1.117, 6.223], [0.695, 7.567, 5.85], [9.844, 1.242, 8.232], [0.072, 10.287, 6.029], [0.232, 5.026, 5.38], [1.646, 9.951, 10.45], [2.716, 5.594, 5.794], [6.854, 4.629, 6.075], [5.634, 1.477, 6.442], [7.288, 1.22, 8.633], [9.318, 2.137, 12.629], [9.772, 1.103, 6.581], [9.097, 0.579, 12.189], [5.046, 8.304, 7.022], [3.22, 8.6, 8.752], [8.068, 7.732, 10.911], [7.981, 7.55, 9.305], [6.85, 6.189, 6.585], [1.721, 8.736, 9.378], [0.929, 5.877, 7.809], [10.278, 2.436, 5.782], [1.443, 9.877, 12.064], [7.044, 1.832, 7.137], [6.123, 3.623, 13.149], [2.674, 3.5, 23.849], [4.835, 3.372, 17.825], [1.425, 6.992, 25.436], [5.528, 5.247, 25.859], [8.966, 8.67, 22.235], [2.544, 10.678, 21.702], [0.279, 5.243, 25.862], [1.426, 3.495, 25.435], [3.73, 1.733, 22.251], [7.924, 3.494, 23.85], [6.396, 8.765, 21.949], [9.183, 1.669, 22.104], [9.337, 8.742, 24.331], [6.676, 3.495, 25.436], [6.118, 9.063, 18.568], [2.866, 3.407, 21.506], [0.281, 8.743, 25.856], [4.088, 8.747, 24.331], [5.203, 10.496, 24.046], [0.724, 7.294, 21.255], [2.358, 2.67, 15.547], [9.741, 3.646, 20.111], [0.281, 1.745, 25.858], [7.922, 6.998, 23.849], [3.561, 8.763, 22.119], [4.024, 3.598, 19.876], [5.08, 8.826, 20.348], [2.722, 5.248, 25.808], [7.558, 6.978, 21.82], [-0.049, 6.991, 24.046], [6.676, 1.989, 22.033], [5.444, 5.267, 18.325], [0.382, 0.506, 18.572], [7.446, 10.65, 21.84], [8.838, 6.888, 20.167], [-0.047, 3.495, 24.045], [2.672, 10.494, 23.848], [4.574, 3.52, 15.765], [9.338, 5.243, 24.332], [9.185, 5.29, 22.177], [8.479, 10.07, 20.05], [2.411, 0.48, 18.28], [9.68, 2.518, 17.302], [7.973, 1.748, 25.807], [1.424, 10.493, 25.433], [9.991, 8.743, 20.45], [1.65, 1.98, 20.738], [3.89, 5.282, 22.067], [9.338, 1.745, 24.332], [5.53, 1.745, 25.861], [6.674, 6.996, 25.434], [7.849, 3.492, 21.678], [2.723, 8.745, 25.806], [2.581, 6.856, 21.746], [2.722, 1.747, 25.801], [6.134, 6.986, 20.237], [7.97, 5.246, 25.804], [4.088, 5.246, 24.332], [3.403, 7.354, 19.944], [7.973, 8.746, 25.808], [7.922, 10.496, 23.85], [2.172, 7.444, 18.261], [5.202, 3.495, 24.047], [2.673, 6.995, 23.849], [5.531, 8.748, 25.858], [6.618, 5.152, 22.049], [-0.051, 10.494, 24.046], [0.676, 10.179, 21.175], [4.09, 1.745, 24.33], [6.676, 10.495, 25.437], [5.202, 6.997, 24.044], [8.939, 5.345, 18.065], [7.092, 6.378, 18.457], [3.247, 2.868, 13.648], [0.971, 6.806, 16.392], [0.191, 8.215, 18.615], [1.88, 4.314, 16.401], [10.121, 0.574, 16.741], [3.156, 2.161, 17.487], [1.387, 0.915, 16.178], [1.067, 5.774, 19.067], [5.654, 1.551, 18.145], [3.392, 10.286, 19.937], [5.942, 10.701, 20.44], [7.405, 10.672, 14.993], [1.414, 4.91, 21.548], [7.928, 10.787, 16.982], [9.742, 7.467, 17.005], [6.983, 3.521, 17.027], [8.478, 3.526, 18.302], [8.488, 3.648, 14.66], [7.728, 7.251, 16.762], [6.908, 10.822, 18.712], [6.278, 9.254, 15.112], [6.012, 5.442, 14.998], [6.612, 3.628, 15.038], [6.77, 7.311, 15.041], [9.291, 1.2, 15.022], [-0.093, 5.471, 20.444], [4.033, 2.12, 11.212], [10.17, 1.481, 20.356], [2.69, 9.24, 17.569], [5.337, 5.098, 20.431], [7.161, 4.18, 19.792], [8.156, 1.834, 19.365], [9.872, 9.317, 16.214], [4.198, 4.865, 13.838]]}, "run_times": ["melt and quench of 2 cells with the learned potential PET-MAD, 64 runs (180 atoms): 2,666 to 7,675 s each on 4 vCPUs (AMD EPYC, Intel Xeon).", "r²SCAN relaxation, 128 runs (180 atoms): 144 to 955 s each on 16 vCPUs (AMD EPYC, Intel Xeon).", "HSE06 single point, 4 runs (180 atoms): 532 to 933 s each on 16 vCPUs (AMD EPYC)."]}